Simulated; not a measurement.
{"film": "amorphous InGaZnO₄", "defect": "one H in an oxygen vacancy", "series": "Single H atoms in oxygen vacancies in amorphous InGaZnO₄, from site to site", "method": "Plane-wave PAW DFT in our DFT code, at the one k-point (¼, ¼, ¼) and at the film's own fixed lattice. r²SCAN found the structures, with the middle of a smooth cutoff at 330 eV in the searches and then at 540 eV. HSE06, DD-PBE0 and HISS are single points at those structures, at 510 eV. DD-PBE0 has 1/ε∞ = 0.276 of exact exchange, by the film's calculated ε∞, and HISS is a double range-separated hybrid. An even number of electrons was relaxed without spin, and then tested for a lower magnetic state in r²SCAN, but in the hybrids only at saddles with a narrow gap. \"HSE06, relaxed\" is no single point, but has each structure converged again in HSE06. At each charge DFT relaxed starting structures about the site, and for a full shell that stayed there a learned potential proposed more. The lowest form at the site was taken, which needn't be the lowest in the cell. Where hops were searched, it then settled, step by step, into any lower minimum that it reaches with its electrons kept, either over less than 0.2 eV or, if that minimum is no hop away, by a way no higher than its lowest hop. Values are for the settled form unless they say otherwise. Only forms with the H on metal were searched, and a hydroxyl beside trapped electrons may lie lower. Further electrons count as the defect's if a metal within 4.2 Å of the H has a good share of them, so their trap may be a new bond beside it. Some starts at −1 moved metals or an O by 1 to 3 Å to make room for one, and how fast such a form arises is unknown. The learned potential followed up only the first round of those starts, and only where that gave a new or lower form. A formation energy has the Fermi level at the conduction edge, counts O from ½O₂ and H from ½H₂ at rest, and has Kumagai and Oba's correction for a charge's images. A level (q/q′) is the Fermi level at which those charges tie. Levels are counted from the same method's conduction edge in the perfect cell, with its atoms at rest, so a negative one is in the gap and a positive one in the band. That edge is at Γ, from a 2×2×2 mesh. Electrons that spread over more than a quarter of the atoms are the band's, and give no value. Atoms' shares and charges, lengths and harmonic wavenumbers are r²SCAN's. A free energy adds the ideal gas and three modes for each atom that comes or goes, and no other change in the film's vibrations or edges. To see whether the glass itself had relaxed, each full shell's form was undone, with any missing O put back in the best of up to 25 holes. A form one hop away wasn't, and may include such a gain. It's the end of one of the lowest few hops, and others may end lower. In, Ga and Zn count as bonded to O within 2.65, 2.35 and 2.5 Å, and to H within 2.45, 2.2 and 2.25. A bond to O is broken or made if it passes that by 0.15 Å on both sides. Coordinates are in Å from the O, the vacant site, the H or the middle of two H.", "film's_making": "The film is modelled by 8 cubic, periodic and stoichiometric cells of 168 atoms, with no surface and no hydrogen of their own. A learned potential cooled each from a melt, at 10 K/ps from 1,900 to 700 K, at no pressure. r²SCAN relaxed the cells to zero pressure, though a cube keeps a shear stress of about 1 GPa, and aged them: it put a vacancy (neutral, and +2) or a proton at each O, or a hydride beside each metal atom, relaxed, undid that and relaxed again, and kept any form that was over 0.04 eV lower with no O–O or metal–metal bond. A wider search can still find lower ones. A sputtered or ALD film isn't made so, and its structure may differ.", "known_errors": "At 34 sites r²SCAN's search was repeated with twice the effort and another seed. Of their 60 forms, 49 kept their energy within 0.05 eV. Seven came out lower, by up to 0.4 eV (about 30% of r²SCAN's gap), and four higher, by up to 0.75. Forms in five compositions were relaxed again in cells eight times as large, in r²SCAN at the lower cutoff and with no new search. Some bare vacancies then gave their electrons to the band, and fell by 0.4 to 1.5 eV (30% of r²SCAN's gap or more), so the small cell can hold forms that a film wouldn't. They were all three neutral ones whose filled level lay within 0.3 eV of the conduction edge, three of 13 from there to 0.7, and seven of nine at +1 within 0.6, but none of 13 deeper forms. With electrons kept at the defect, 39 levels moved by 0.05 eV (root mean square; 4% of that gap), and 81 formation energies by 0.06, but 20 others, in which more than five atoms move over 0.5 Å, by 0.18 (15%). At the same structures, 16 r²SCAN levels differed in VASP by 0.04 eV, and 40 formation energies by 0.07 (root mean squares; 3 and 5% of the gap). From each method's conduction edge, 29 levels lay on average 0.57 eV higher in r²SCAN than in the RPA with G₀W₀'s edge, and 0.40 higher in HSE06 (19 and 14% of G₀W₀'s gap). DD-PBE0's and HISS's differed from the RPA's by 2 and 5% of it (root mean squares), though their gaps are 17% wider. Those tests were made before starts that rearrange the film were added at −1. With about twice the starts, that form's energy then stayed within 0.05 eV at 11 of 16 sites, fell at two, by up to 0.7 eV (about half of r²SCAN's gap), and rose at three, by up to 0.5. In cells eight times as large, 20 forms with two electrons trapped beside one H were relaxed again too. Five of the nine whose filled level lay over r²SCAN's conduction edge or within 0.3 eV of it gave them to the band, but none of 11 deeper ones. With their electrons kept, their levels moved by 0.05 eV (root mean square; 3% of r²SCAN's gap). ", "lab_check": "We found no measured thermodynamic level or formation energy of this defect in an amorphous film, so those and their trends with composition are unchecked. In crystalline ZnO, r²SCAN makes H on an O site a shallow donor, as is observed. Five of hydrogen's harmonic wavenumbers in crystalline ZnO and In₂O₃ were 5.3% from measured ones in r²SCAN (root mean square, with the stretches' anharmonicity taken out), which just misses our bar of 5%. This defect's two were 8% low and 5% high. HSE06's gap of amorphous InGaZnO₄ is 21% under measured ones, and DD-PBE0's and HISS's are 8 to 9% over.", "cell": {"atoms": "In24 Ga24 Zn24 O96", "side_Å": 12.93, "film's_density_g/cm³": 5.84}, "site": "cell 1, site 157 (GaZn2), an O that was chosen at random, apart from its cell's others", "that_O_in_the_perfect_film": {"its_metals_(and_how_many_O_each_has)": "Ga at 1.86 Å (4 O), Zn at 1.89 Å (3 O), Zn at 2.00 Å (5 O)", "Bader_charge_e": -1.28, "electron's_potential_energy_over_the_mean_at_O_eV": 0.06, "atoms_within_3.5_Å_xyz": "O 0.00 0.00 0.00; Ga -0.67 0.36 -1.69; Zn 1.63 -0.86 -0.47; Zn 0.01 1.72 1.02; Zn -1.65 -0.73 1.76; O -2.72 -0.66 0.17; O -0.85 -1.32 -2.39; O -0.76 0.77 2.68; O 2.83 0.60 -0.44; O 0.68 1.22 -2.58; O -1.83 2.34 0.37; O 1.06 2.99 -0.01; Ga -3.05 1.11 -0.34; Zn 2.04 2.09 -1.47; O -2.34 1.07 -2.05; O -1.07 -2.59 1.93; In -2.31 -2.28 -1.09"}, "cell's_gap_eV": {"r²SCAN": 1.29, "HSE06": 2.4, "DD-PBE0": 3.35, "HISS": 3.29, "HSE06, relaxed": 2.44}, "calculated_static_permittivity_in_the_correction": 13.1, "charges": [{"charge": "+1", "starting_structures": "28", "hydrogen_is": "H on metal", "hydrogen": [{"nearest_O_Å": 2.748, "its_metals": "Zn at 1.68 Å (3 O), Zn at 1.74 Å (3 O)", "Bader_charge_e": -0.44}], "from_the_chosen_site_Å": 0.37, "film's_change": {"furthest_move": "O by 1.96 Å", "move_over_0.5_Å": "7 O, 2 Ga and 2 Zn", "bonds_broken": "1 In–O, 3 Ga–O and 1 Zn–O", "bonds_made": "1 In–O, 3 Ga–O and 2 Zn–O"}, "atoms_within_3.5_Å_xyz": "H 0.00 0.00 0.00; Zn 1.13 -0.48 -1.16; Zn -0.09 1.57 0.74; O -1.08 0.88 2.37; O 2.59 0.71 -0.68; Zn -2.14 -0.63 1.68; O -1.42 -0.64 -2.36; Ga -1.20 1.20 -2.39; O 0.66 1.08 -2.66; O -2.01 2.00 -0.86; O 0.65 3.00 -0.36; O -3.10 -0.58 0.00; O 1.49 1.94 2.20; O -1.43 -2.48 1.67; O 1.79 -2.17 -1.78; Zn 1.91 2.23 -1.67; Zn 0.78 0.49 3.28", "H's_wavenumbers_cm⁻¹": [1458, 967, 601], "formation_energy_eV": {"r²SCAN": 2.61, "HSE06": 2.69, "DD-PBE0": 3.13, "HISS": 3.38, "HSE06, relaxed": 2.71}, "of_which_the_images'_correction_in_r²SCAN_eV": 0.1, "to_add_for_a_free_energy_eV": {"note": "Those two gases can't be in equilibrium together. In H₂, water sets a far lower potential for O, which wasn't calculated."}}, {"charge": "0", "starting_structures": "9, of which 4 gave electrons to the conduction band", "hydrogen_is": "H on metal", "hydrogen": [{"nearest_O_Å": 2.528, "its_metals": "Zn at 1.53 Å (2 O)", "Bader_charge_e": -0.34}], "trapped_electrons": {"of_the_highest_filled_level": "Ga with 3 O has 29% (and gains 0.50 e), Zn with 3 O has 11% (and gains 0.13 e)", "closest_of_those_metals": "Ga–Zn at 2.89 Å, against 3.11 in the perfect film"}, "from_the_chosen_site_Å": 1.33, "film's_change": {"furthest_move": "O by 0.31 Å"}, "trapped_electrons'_Kohn–Sham_level_eV": {"r²SCAN": 0.06, "HSE06": -0.5, "DD-PBE0": -1.37, "HISS": -1.13, "HSE06, relaxed": -0.55}, "formation_energy_eV": {"r²SCAN": 4.53, "HSE06": 4.47, "DD-PBE0": 4.52, "HISS": 4.81, "HSE06, relaxed": 4.46}}, {"charge": "−1", "starting_structures": "64, of which 31 gave electrons to the conduction band and 6 trapped their charge elsewhere in the film", "hydrogen_is": "H on metal", "hydrogen": [{"nearest_O_Å": 2.473, "its_metals": "Zn at 1.61 Å (2 O), Zn at 2.00 Å (4 O)", "Bader_charge_e": -0.43}], "trapped_electrons": {"of_the_highest_filled_level": "Ga with 3 O has 21% (and gains 0.75 e), Zn with 3 O has 14% (and gains 0.34 e), Zn with 2 O has 9% (and gains 0.32 e)", "closest_of_those_metals": "Ga–Zn at 2.50 Å, against 3.11 in the perfect film"}, "from_the_chosen_site_Å": 2.22, "film's_change": {"furthest_move": "Zn by 0.73 Å", "move_over_0.5_Å": "1 Zn and 2 O", "bonds_broken": "1 In–O, 1 Ga–O and 2 Zn–O", "bonds_made": "1 Zn–O"}, "atoms_within_3.5_Å_xyz": "H 0.00 0.00 0.00; Zn 0.09 0.04 -1.61; Zn -0.27 1.02 1.70; O -0.15 -0.89 2.30; O -2.16 1.47 1.00; O 1.36 1.43 -2.05; Zn -1.63 2.23 -0.88; O 0.61 2.63 1.16; Zn 1.78 2.35 -0.34; O 2.58 -1.47 0.80; O -2.55 -1.89 0.46; O -0.07 -3.10 -0.86; Ga 1.66 -1.37 2.41; Zn 1.67 -2.76 -0.16; Zn -3.22 -0.06 0.38; O 0.58 -1.45 -2.86; Ga -1.65 -1.94 2.04", "H's_wavenumbers_cm⁻¹": [1614, 610, 496], "trapped_electrons'_Kohn–Sham_level_eV": {"r²SCAN": -0.27, "HSE06": -0.94, "DD-PBE0": -1.81, "HISS": -1.53, "HSE06, relaxed": -0.91}, "formation_energy_eV": {"r²SCAN": 4.89, "HSE06": 4.56, "DD-PBE0": 4.2, "HISS": 4.55, "HSE06, relaxed": 4.52}, "of_which_the_images'_correction_in_r²SCAN_eV": 0.11, "to_add_for_a_free_energy_eV": {"for its H, against 0.05 bar of H₂": {"100 °C": 0.28}, "note": "Those two gases can't be in equilibrium together. In H₂, water sets a far lower potential for O, which wasn't calculated."}}], "level_(+1/−1)_from_the_conduction_edge_eV": {"r²SCAN": 1.14, "HSE06": 0.93, "DD-PBE0": 0.54, "HISS": 0.58, "HSE06, relaxed": 0.91}, "stable_charge_at_the_conduction_edge,_before_any_hop": {"r²SCAN": "+1", "HSE06": "+1", "DD-PBE0": "+1", "HISS": "+1", "HSE06, relaxed": "+1"}, "those_methods_agree_on_it": true, "formation_energy_of_this_site's_vacancy_with_no_H,_before_any_settling_elsewhere,_by_charge_eV": {"+2": {"r²SCAN": 3.07, "HSE06": 3.4, "DD-PBE0": 4.28, "HISS": 4.66, "HSE06, relaxed": 3.42}, "0": {"r²SCAN": 3.87, "HSE06": 3.68, "DD-PBE0": 3.74, "HISS": 4.1, "HSE06, relaxed": 3.68}}, "energy_of_filling_it_from_H₂,_for_each_H,_with_electrons_at_the_conduction_edge_eV": {"from charge 0 to +1": {"r²SCAN": -1.25, "HSE06": -0.99, "DD-PBE0": -0.61, "HISS": -0.72, "HSE06, relaxed": -0.97}, "from charge +2 to +1": {"r²SCAN": -0.45, "HSE06": -0.7, "DD-PBE0": -1.15, "HISS": -1.28, "HSE06, relaxed": -0.7}}, "notes": ["At charge +1, the film doesn't go back once the defect is undone, but in r²SCAN stays 0.58 eV over where it began.", "At charge 0, in r²SCAN, HSE06 and relaxed HSE06, the highest filled level lies over the conduction edge or within 0.6 eV of it, so in a larger cell the band may take its electrons.", "At charge −1, in r²SCAN, the highest filled level lies over the conduction edge or within 0.3 eV of it, so in a larger cell the band may take its electrons."], "note_on_the_runs": "A run of rough relaxations has up to four, with the time of all and the steps of the longest.", "run_times": ["rough r²SCAN relaxations of a search, in our DFT code, 52 runs (168 atoms): 51 to 2,196 s each on 4 vCPUs (AMD EPYC, AMD EPYC 9755, Intel Xeon).", "relaxations with a learned potential, and not DFT, 2 runs (168 atoms): 6 to 7 s each on one shared H100.", "rough r²SCAN relaxations of a search, in our DFT code, 7 runs (168 atoms): 44 to 545 s each on 8 vCPUs (AMD EPYC, Intel Xeon).", "r²SCAN relaxation and single point, in our DFT code, 6 runs (168 atoms): 193 to 468 s each on 8 vCPUs (AMD EPYC, AMD EPYC 9755, Intel Xeon).", "single points in HSE06, DD-PBE0, HISS, with the search for lower states, in our DFT code, 3 runs (168 atoms): 42 to 125 s each on one H100.", "HSE06 relaxation and single point, in our DFT code, 3 runs (168 atoms): 27 to 50 s each on one H100.", "r²SCAN force constants by finite differences, in our DFT code, 3 runs (168 atoms): 247 to 430 s each on 8 vCPUs (AMD EPYC, AMD EPYC 9755, Intel Xeon).", "the molecule O₂ in each method, in our DFT code (2 atoms): 231 s on 8 vCPUs (AMD EPYC).", "the molecule H₂ in each method, in our DFT code (2 atoms): 114 s on 8 vCPUs (AMD EPYC).", "single points in HSE06, DD-PBE0, HISS, with the search for lower states, in our DFT code (168 atoms): 60 s on one H200.", "HSE06 relaxation and single point, in our DFT code (168 atoms): 20 s on one H200.", "single points in r²SCAN, HSE06, DD-PBE0, HISS, with the search for lower states, in our DFT code (168 atoms): 117 s on one H200.", "single points in HSE06, with the search for lower states, in our DFT code (168 atoms): 53 s on one H200."]}